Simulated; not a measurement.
{"step": "N2O* → NO* + N*", "covered_by": "PF3*, 3 in the cell, or 3.0 a nm²", "face": "Rh(111)", "about": "Part of a network of reactions for the thermal atomic layer deposition of Rh on itself. The slab was cut from the crystal at rev-vdW-DF2's lattice (a = 3.811 Å), and is 6.6 Å thick, with its lowest 50% of atoms held. In rev-vdW-DF2's tests of this slab with Cl, CO and an adatom, a finer k-mesh than the energies' moved an energy of adsorption by up to 0.01 eV (0.6%), a wider cell (where the site was the same) by 0.04 eV (2.1%), and more held layers by 0.06 eV (3.0%), where the percentages are of those energies' mean size. The clean slab has no moment in rev-vdW-DF2, but r²SCAN+rVV10 has a magnetic state that is 3 meV an atom lower, which isn't used.", "method": "Plane-wave PAW DFT in our DFT code. rev-vdW-DF2 made the structures and vibrations, from starts that learned potentials proposed, and r²SCAN+rVV10, optB88-vdW and RPBE are single points on those structures. optB88-vdW is close kin to rev-vdW-DF2, so their agreement shows little. RPBE has no dispersion, so it binds large fragments too weakly, to the slab and to each other. A star marks what is adsorbed. Energies are electronic, with no zero-point energy unless they say so. PET-MAD ran with D3 dispersion. The slab is Rh64, with its lowest 32 atoms held, in a cell of 1.01 nm² by 22.5 Å, with a dipole correction. Its k-mesh is 2×2 shifted for structures and 3×3 shifted for energies, which are extrapolated from a Gaussian smearing of 0.2 eV. Each energy had a search for lower electronic states. rev-vdW-DF2's also tested for a magnet, and the other methods have spin only where it found one. In a bond or a structure the slab's atoms are marked (s) and the layer's (l), and z is from the slab's highest atom under the layer alone. Atoms count as bonded within 1.22 times the sum of their covalent radii plus 0.1 Å, and hollows of different stacking aren't told apart. Wavenumbers are with the slab held still, so by the reduced mass the stretch of a bond to one of its atoms is too low, by up to about half where that atom is much the lighter. The layer is held still too, so the stretch of a heavy atom's bond to one of its light atoms can be several times too low. The layer's copies are spectators, and whatever the equation names is added to them. Every structure has that same count, which stay whole on the slab but are arranged anew, and its energy is taken against the layer alone, as its own search arranged it, which needn't be the lowest way. What is added can squeeze the spectators into the rest of a small cell, which can cost more than on a wide face at this coverage. Only a metal atom that is added, bare or in a complex, may bond to spectators, and not if one of its ligands is their like. Any other bond to one counts as another species, and so as another step. Whether such a layer would form, or last at a process's temperature, isn't tested here. Each reactant and product is at its lowest found, in a cell of its own with the whole layer. But N2O* was sought by landing the free molecule, so a lower form may lie behind a barrier. A path may pass through such a form, and the values still count from the given one.", "the_layer_alone_in_rev-vdW-DF2": {"copies_by_their_bonds": {"P to 1 Rh": 3}}, "search": "The learned potential PET-MAD began 18 scans and 40 guesses with the bonds half made, tried tops in 64 further arrangements of the spectators, and refined the lowest. DFT tried 4 of its lowest paths, and a lower one may exist. Moves between sites, of the spectators too, are taken to be faster than the step.", "known_errors": ["Against 15 barriers of small molecules on Ru, Rh, Ir and NiAl, derived from measurements (three are those of functionals that match molecular beams, one of them RPBE), the mean absolute error was 0.41 eV (46% of the mean size) in rev-vdW-DF2, 0.50 (55%) in r²SCAN+rVV10, 0.35 (39%) in optB88-vdW and 0.16 (18%) in RPBE. On average rev-vdW-DF2 put the 7 from the gas 0.56 eV (77%) too low, the 5 splittings on the surface 0.29 eV (31%) too low and the 3 recombinations 0.28 eV (22%) too high. In rev-vdW-DF2, 29 differences between them of over 0.2 eV (0.87 on average) were 58% off, and 86% had the right sign. So rev-vdW-DF2 missed our pass mark (0.2 eV and 25%, with differences under 50% off and 85% right in sign). RPBE met it. Trends between faces are barely tested. No measured case had a halogen, a precursor or a large ligand, or was on Mo or a silicide.", "That check is of clean faces. Among spectators only two values were checked, water's binding among O on Ru and CO's barrier to burning among O on Rh (with 0.44 of a layer, against the measured 0.5), and the mean absolute error was 0.18 eV (20% of the mean size) in rev-vdW-DF2, 0.33 (37%) in r²SCAN+rVV10, 0.18 (21%) in optB88-vdW and 0.27 (30%) in RPBE. These are too few for a pass.", "A lower arrangement may exist. A fragment that is no step's reactant has seldom had such a start.", "Of 161 random states and tops on covered faces, a search twice as long from another seed found one lower by over 0.1 eV for 29 (18%), by 1.12 eV at most, and only a higher one for 25. It found one for 1 of the 2 that had none.", "In 14 random cases with no spin in the narrower cells, VASP's r²SCAN+rVV10 gave the saddles' heights over their two ends within 0.008 eV of this program's on average (1.0% of their mean size), and 0.04 eV at worst."], "outcome": "The top is a saddle that was converged on DFT's forces, with a negative curvature along its mode. DFT relaxations from its two sides gave the structures before and after it. Those could stop at 0.05 eV/Å, so either may be a shelf and no true minimum. The saddle's mode hardly changes the reacting N–N distance, so it's mainly another motion, such as a turn, a slide or an approach to the slab.", "top_above_the_reactants_eV": {"covered": {"rev-vdW-DF2": 0.17, "r²SCAN+rVV10": 0.21, "optB88-vdW": 0.18, "RPBE": 0.44, "range": "0.27 eV, 108% of their mean size (0.04 eV without RPBE)"}, "clean": {"rev-vdW-DF2": 0.2, "r²SCAN+rVV10": 0.16, "optB88-vdW": 0.19, "RPBE": 0.37}}, "top_above_the_free_molecule_eV": {"covered": {"rev-vdW-DF2": -0.36, "r²SCAN+rVV10": -0.43, "optB88-vdW": -0.39, "RPBE": 0.42, "range": "0.85 eV, 212% of their mean size (0.07 eV without RPBE)", "signs": "differ, but only by RPBE's"}, "clean": {"rev-vdW-DF2": -0.4, "r²SCAN+rVV10": -0.63, "optB88-vdW": -0.38, "RPBE": 0.59}}, "top_above_the_products_eV": {"covered": {"rev-vdW-DF2": 2.07, "r²SCAN+rVV10": 2.34, "optB88-vdW": 2.0, "RPBE": 1.76, "range": "0.58 eV, 28% of their mean size (0.34 eV without RPBE)"}, "clean": {"rev-vdW-DF2": 2.1, "r²SCAN+rVV10": 2.21, "optB88-vdW": 2.06, "RPBE": 2.11}}, "reaction_energy_eV": {"covered": {"rev-vdW-DF2": -1.9, "r²SCAN+rVV10": -2.13, "optB88-vdW": -1.82, "RPBE": -1.33, "range": "0.80 eV, 45% of their mean size (0.31 eV without RPBE)", "signs": "agree"}, "clean": {"rev-vdW-DF2": -1.91, "r²SCAN+rVV10": -2.05, "optB88-vdW": -1.86, "RPBE": -1.74}}, "rise_of_the_top_from_the_clean_face_eV": {"rev-vdW-DF2": 0.04, "r²SCAN+rVV10": 0.2, "optB88-vdW": -0.01, "RPBE": -0.17, "range": "0.37 eV, 352% of their mean size (0.21 eV without RPBE)", "signs": "differ, but only by RPBE's"}, "entrance": "PET-MAD pressed the molecule through the layer onto the slab and lifted it off in several ways, and DFT relaxed only the highest point of the lowest one or two, with the height of its centre held and springs that keep its bonds from stretching far, which can raise it. A point whose layer then moved by over 0.8 Å is passed over, so the easiest way in may be lower. It lay 4.8 Å from the slab, and at -0.09 eV against the free molecule in rev-vdW-DF2. So no clear barrier over the gas was seen, but the potential may hide one further in.", "rates": {"about": "By transition-state theory, at kT/h over the highest in free energy of the top and the two sides, with no tunnelling, diffusion or count of equivalent paths. Where two fragments meet, a constant is per site, and is to be multiplied by both coverages. The adsorbate's atoms vibrate harmonically on a rigid slab, with imaginary modes and those under 50 cm⁻¹ raised to that, which understates the entropy of what is loosely bound. They leave out the layer's own vibrations and the entropy of its arrangements.", "°C": [200, 300, 400], "forward": {"rev-vdW-DF2_zero_point_change_to_the_top_eV": -0.06, "rev-vdW-DF2_prefactor_over_the_top_at_300_°C_per_s": "9.7e+11", "log10_rate_constant_per_s": {"rev-vdW-DF2": [10.8, 11.1, 11.2], "r²SCAN+rVV10": [10.5, 10.7, 10.9], "optB88-vdW": [10.8, 11.0, 11.1], "RPBE": [8.0, 8.7, 9.2], "range": [2.8, 2.4, 2.0], "range_without_RPBE": [0.3, 0.4, 0.3]}}, "backward": {"rev-vdW-DF2_zero_point_change_to_the_top_eV": -0.03, "rev-vdW-DF2_prefactor_over_the_top_at_300_°C_per_s": "3.6e+13", "log10_rate_constant_per_s": {"rev-vdW-DF2": [-8.3, -4.5, -1.7], "r²SCAN+rVV10": [-11.1, -6.8, -3.7], "optB88-vdW": [-7.5, -3.8, -1.1], "RPBE": [-5.0, -1.7, 0.6], "range": [6.1, 5.1, 4.3], "range_without_RPBE": [3.6, 3.0, 2.6]}}, "from_the_gas": {"about": "Of an ideal gas that is trapped at every collision, and then either leaves or takes this step, on 15 sites a nm². It assumes a free way to where the path begins, which may be a ready hole in the layer, so the real chance may be orders of magnitude lower.", "collisions_per_site_and_s_at_10_Pa": [12000.0, 11000.0, 10000.0], "log10_chance_per_collision_if_the_way_in_is_free": {"rev-vdW-DF2": [-0.1, -0.2, -0.5], "r²SCAN+rVV10": [0.0, -0.1, -0.2], "optB88-vdW": [0.0, -0.2, -0.3], "RPBE": [-7.6, -6.8, -6.1], "range": [7.6, 6.7, 5.9], "range_without_RPBE": [0.1, 0.1, 0.3]}}}, "in_rev-vdW-DF2": {"apart": {"N2O*": "N to 1 Rh", "N*": "N to 3 Rh", "NO*": "N to 3 Rh"}, "along_the_path": {"before": {"eV_against_the_top_on_the_structures_mesh": 0.0, "parting_N1–N2_Å": 1.76, "bonded": "N to 3 Rh"}, "top": {"eV_against_the_top_on_the_structures_mesh": 0.0, "parting_N1–N2_Å": 1.86, "bonded": "N to 3 Rh"}, "after": {"eV_against_the_top_on_the_structures_mesh": -1.86, "parting_N1–N2_Å": 3.33, "bonded": "N to 3 Rh (×2)"}}, "at_the_top": {"bonds_to_the_slab_Å": {"N1–Rh(s)": [1.93, 1.93, 1.95]}, "own_bonds_Å": {"N2–O3": 1.15}, "bader_charge_e": -0.52, "bader_charges_e": {"N1": -0.64, "N2": 0.49, "O3": -0.37}, "work_function_eV": {"the_layer_alone": 5.61, "with_it": 5.44}, "wavenumbers_cm-1": "30i 52 145 183 374 432 479 589 1750", "to_the_nearest_spectators_Å": ["O3–F(l) 3.22", "N1–F(l) 3.46", "N1–P(l) 4.26"], "structure_Å": "N1 0.00 0.00 1.00; N2 0.06 0.84 2.66; O3 -0.94 0.78 3.22; Rh(s) -1.39 -0.77 -0.09; Rh(s) 1.38 -0.78 -0.10; Rh(s) -0.01 1.61 -0.10; F(l) -4.05 1.54 2.93; F(l) 1.94 -2.08 2.98; P(l) -2.71 -3.09 2.14"}}, "run_times": ["a search for a fragment's layers with the learned potential PET-MAD (96 atoms): 1,648 s on 16 vCPUs (AMD EPYC).", "anneals by molecular dynamics, and relaxations with a learned potential, and not DFT (76 atoms): 96 s on one shared H100.", "relaxations with a learned potential, and not DFT (76 atoms): 1 s on one shared H100.", "rev-vdW-DF2 relaxation of a slab in our DFT code, 4 runs (76 atoms): 60 to 144 s each on 16 vCPUs (AMD EPYC).", "rev-vdW-DF2 single point on a slab in our DFT code, with a search for lower electronic states, 3 runs (76 to 79 atoms): 48 to 288 s each on 16 vCPUs (AMD EPYC, Intel Xeon).", "a search for a fragment's poses with the learned potential PET-MAD (67 atoms): 658 s on 16 vCPUs (AMD EPYC).", "a search for a step's saddles with the learned potential PET-MAD, 2 runs (67 to 79 atoms): 582 to 1,255 s each on 16 vCPUs (AMD EPYC).", "a search for a fragment's poses among spectators with the learned potential PET-MAD (79 atoms): 450 s on 16 vCPUs (AMD EPYC).", "rev-vdW-DF2 search for a saddle and its ends in our DFT code, with the learned potential PET-MAD choosing the steps (79 atoms): 1,204 s on 16 vCPUs (AMD EPYC).", "r²SCAN+rVV10 single point on a slab in our DFT code, with a search for lower electronic states, 2 runs (76 to 79 atoms): 117 to 379 s each on 16 vCPUs (AMD EPYC, Intel Xeon).", "optB88-vdW single point on a slab in our DFT code, with a search for lower electronic states, 2 runs (76 to 79 atoms): 39 to 42 s each on 16 vCPUs (AMD EPYC).", "RPBE single point on a slab in our DFT code, with a search for lower electronic states, 2 runs (76 to 79 atoms): 33 to 44 s each on 16 vCPUs (AMD EPYC).", "rev-vdW-DF2 force constants of an adsorbate by finite differences in our DFT code (79 atoms): 242 s on 16 vCPUs (AMD EPYC)."]}